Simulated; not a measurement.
{"subject": "Segregation of W to the coincidence interface of Ru(0001) with bcc Ta(110)", "series": ["Guests at the coincidence interface of Ru(0001) with bcc Ta(110), in which the guest changes", "W at the interfaces of Ru (hcp), in which the other material or the faces that meet changes"], "method": "Plane-wave PAW r²SCAN, at a cutoff of 450 eV, with no spin–orbit coupling, zero-point energy or entropy. The periodic cell has 124 sites and one guest for every 0.76 nm² of the interface, 8.1 Å from its images. Its size is fixed, and its second interface, whose atoms are held, is 15.1 Å away across the Ru. The learned potential PET-MAD proposed forms at the interface from 27 starts. r²SCAN relaxed 7 of those forms, mostly the likeliest to be lowest. The perfect crystal, in a cell of 96 sites, was searched likewise. The starts had the guest both on sites and in holes, and an atom that it replaces goes to the perfect crystal. A guest beside a vacancy wasn't tried, and a large one may lie lower there. Nor was it tried on the sites of the Ta or inside that, where it may lie lower. Relaxations ran to 0.015 eV/Å, looser than the program's default, on 5 k-points with a Gaussian smearing of 0.25 eV. Each energy is a single point on 31 k-points, at a smearing of 0.15 eV, with a search for lower electronic states, extrapolated to no smearing. In those the program solves a few k-points and interpolates to the rest, which isn't its default, and the search's trials take a coarser mesh. The other cells' meshes are about as dense. The other methods are such single points on r²SCAN's lowest structures, scaled to their own volume of Ru: PBEsol (360 eV, lengths × 0.9954) and RPBE (360 eV, lengths × 1.0116). Neighbours are an element's atoms up to 1.25 times as far as its nearest. A segregation energy is a form's energy less that of the guest's lowest form in the perfect crystal, so a negative one means that the interface binds it. Whether the guest would dissolve or precipitate isn't tested.", "known_errors": "In our tests on 6 cases at interfaces, twice the area moved the lowest segregation energy by 0.04 eV on average (8% of the mean size, and at most 0.11 eV), and the change in the work of separation by 0.07 eV on average (8% of the mean size, and at most 0.18 eV). Harder searches on other potentials found a form over 0.05 eV lower, in the bulk or at the interface, in none of 20 random cases, and on the faces in 4 of 20. None of those tests had a compound wire or SiO2. ", "lab_check": "Too few measurements could be compared to pass or fail our segregation energies at interfaces. Against the only one, a loosely measured enthalpy at Al's interface with Al₂O₃, r²SCAN bound the guest too weakly, by 57% of the measured size.", "clean_interface": {"method": "r²SCAN", "surface_cells_of_wire_and_partner": [6, 5], "angle_between_their_shortest_lattice_vectors_deg": 19.5, "wire_strain_percent": 0, "partner_principal_strains_percent": [0.2, -1.8], "wire_thickness_A": 15.1, "partner_thickness_A": 9.4, "wire_atoms_in_a_full_layer": 12, "wire_atoms_added_at_the_interface": 0, "wires_outer_layers": [{"atoms": 12, "spacing_from_the_partners_first_layer_A": 2.3}], "pairs_across_the_interface": {"Ru-Ta": {"shortest_A": 2.49, "within_3.79_A": {"pairs_per_nm2": 57.9, "mean_A": 3.06}}}, "work_of_separation_J_m2": 5.22, "work_of_parting_one_layer_within_the_wire_J_m2": 4.83, "found_by": "learned potentials' searches over translations and the number of the wire's atoms, with the lowest forms relaxed in r²SCAN. The orientation and termination were chosen, and the interface was kept sharp."}, "in_the_perfect_crystal": [{"form": "in place of Ru", "r²SCAN": {"site_without_the_guest": {"neighbours": "12 Ru at a mean 2.67 Å", "Voronoi_volume_A3": 13.5}, "guest_to_neighbours_A": {"Ru": [2.65, 2.65, 2.65, 2.65, 2.65, 2.65, 2.72, 2.72, 2.72, 2.72, 2.72, 2.72]}, "guest_Voronoi_volume_A3": 13.7, "largest_move_of_the_host_A": 0.02, "guest_Bader_charge_e": 0.91}}], "at_the_interface": [{"form": "in place of Ru, 3.3 Å from the plane", "such_places_per_nm2": 2.63, "r²SCAN": {"site_without_the_guest": {"neighbours": "12 Ru at a mean 2.67 Å", "Voronoi_volume_A3": 13.5}, "guest_to_neighbours_A": {"Ru": [2.64, 2.65, 2.66, 2.66, 2.66, 2.68, 2.7, 2.7, 2.71, 2.71, 2.73, 2.73]}, "guest_Voronoi_volume_A3": 13.7, "largest_move_of_the_host_A": 0.04, "guest_Bader_charge_e": 0.92, "segregation_energy_eV": -0.1}}, {"form": "in place of Ru, 3.3 Å from the plane", "such_places_per_nm2": 2.63, "r²SCAN": {"site_without_the_guest": {"neighbours": "12 Ru at a mean 2.67 Å", "Voronoi_volume_A3": 13.5}, "guest_to_neighbours_A": {"Ru": [2.62, 2.64, 2.65, 2.66, 2.67, 2.69, 2.7, 2.7, 2.7, 2.71, 2.73, 2.74]}, "guest_Voronoi_volume_A3": 13.7, "largest_move_of_the_host_A": 0.04, "guest_Bader_charge_e": 0.92, "segregation_energy_eV": -0.1}}, {"form": "in place of Ru, 3.3 Å from the plane", "such_places_per_nm2": 2.63, "r²SCAN": {"site_without_the_guest": {"neighbours": "12 Ru at a mean 2.67 Å", "Voronoi_volume_A3": 13.5}, "guest_to_neighbours_A": {"Ru": [2.62, 2.63, 2.63, 2.65, 2.65, 2.69, 2.69, 2.7, 2.71, 2.73, 2.75, 2.78]}, "guest_Voronoi_volume_A3": 13.7, "largest_move_of_the_host_A": 0.06, "guest_Bader_charge_e": 0.92, "segregation_energy_eV": -0.09}}, {"form": "in place of Ru, 3.3 Å from the plane", "such_places_per_nm2": 2.63, "r²SCAN": {"site_without_the_guest": {"neighbours": "12 Ru at a mean 2.67 Å", "Voronoi_volume_A3": 13.5}, "guest_to_neighbours_A": {"Ru": [2.6, 2.65, 2.65, 2.67, 2.69, 2.69, 2.7, 2.71, 2.71, 2.71, 2.72, 2.72]}, "guest_Voronoi_volume_A3": 13.7, "largest_move_of_the_host_A": 0.07, "guest_Bader_charge_e": 0.92, "segregation_energy_eV": -0.07}}, {"form": "in place of Ru, 3.3 Å from the plane", "such_places_per_nm2": 2.63, "r²SCAN": {"site_without_the_guest": {"neighbours": "12 Ru at a mean 2.67 Å", "Voronoi_volume_A3": 13.5}, "guest_to_neighbours_A": {"Ru": [2.64, 2.64, 2.64, 2.65, 2.67, 2.68, 2.69, 2.7, 2.71, 2.72, 2.74, 2.75]}, "guest_Voronoi_volume_A3": 13.7, "largest_move_of_the_host_A": 0.06, "guest_Bader_charge_e": 0.91, "segregation_energy_eV": 0.0}}, {"form": "in place of Ru, 3.3 Å from the plane (the tightest site)", "such_places_per_nm2": 2.63, "r²SCAN": {"site_without_the_guest": {"neighbours": "12 Ru at a mean 2.67 Å", "Voronoi_volume_A3": 13.4}, "guest_to_neighbours_A": {"Ru": [2.63, 2.64, 2.65, 2.65, 2.65, 2.69, 2.69, 2.7, 2.7, 2.73, 2.73, 2.73]}, "guest_Voronoi_volume_A3": 13.6, "largest_move_of_the_host_A": 0.05, "guest_Bader_charge_e": 0.91, "segregation_energy_eV": 0.03}}, {"form": "in place of Ru, 1.1 Å from the plane (the roomiest site)", "such_places_per_nm2": 2.63, "r²SCAN": {"site_without_the_guest": {"neighbours": "1 Ta at a mean 2.49 Å and 9 Ru at a mean 2.70 Å", "Voronoi_volume_A3": 14.6}, "guest_to_neighbours_A": {"Ru": [2.58, 2.59, 2.63, 2.65, 2.7, 2.73, 2.75, 2.81, 2.82], "Ta": [2.62, 3.27]}, "guest_Voronoi_volume_A3": 14.8, "largest_move_of_the_host_A": 0.06, "guest_Bader_charge_e": 0.57, "segregation_energy_eV": 0.33}}], "lowest_form": {"segregation_energy_eV": {"r²SCAN": -0.1, "PBEsol": -0.12, "RPBE": -0.1}, "agreement": "The methods agree on the sign. In r²SCAN, PBEsol and RPBE the interface binds the guest. They span 0.02 eV, or 17% of the largest."}, "cohesion": {"method": "The cell is parted between its two materials by 13 Å of vacuum, with a dipole correction, and relaxed. The change in the work of separation is the guest's energy on the faces less that in its lowest form at the interface (Rice and Wang's measure), so a positive one strengthens it and a negative one embrittles it. This is ideal brittle parting, with no plasticity, and it matters only as far as the guest gathers there. r²SCAN relaxed 3 of the potential's forms on the faces. The two materials stay joined at the cell's second interface.", "lab_check": "This sort missed its lab check, of the sign of a guest's effect on adhesion. With the guest in the lowest form that counted on either face, r²SCAN (in some cases r²SCAN+rVV10) had the right sign in 12 of 13 cases where it lowers a measured adhesion, and in 6 of 11 where it raises one (3 of 11 before we found values on oxides' faces unsound, and stopped counting them). With the guest kept on the wire's face those were 9 of 13 and 9 of 11. Most of the measurements are loose, and a bare face can be far more reactive than a real one.", "doubts": ["Some of these results are doubtful; see the notes after them."], "with_the_guest_on_the_face_of_the_wire": {"form": "in place of Ru, 2.0 Å beneath the outermost plane of the face of Ru", "r²SCAN": {"site_without_the_guest": {"neighbours": "12 Ru at a mean 2.65 Å", "Voronoi_volume_A3": 13.2}, "guest_to_neighbours_A": {"Ru": [2.57, 2.57, 2.57, 2.69, 2.69, 2.69, 2.71, 2.71, 2.71, 2.71, 2.72, 2.72]}, "guest_Voronoi_volume_A3": 13.4, "largest_move_of_the_host_A": 0.02, "guest_Bader_charge_e": 1.0, "change_in_work_function_eV": -0.07, "segregation_energy_eV": -0.38}, "change_in_work_of_separation_eV_per_guest": {"r²SCAN": -0.29, "PBEsol": -0.23, "RPBE": -0.25}}, "with_the_guest_on_the_face_of_the_other_material": {"form": "added, 1.7 Å beyond the outermost plane of the face of Ta", "r²SCAN": {"guest_to_neighbours_A": {"Ta": [2.49, 2.49, 2.77, 2.77]}, "largest_move_of_the_host_A": 0.13, "guest_Bader_charge_e": -0.68, "change_in_work_function_eV": -0.52}}, "notes_on_the_results": {"doubts": ["The clean Ru parts more easily within itself, so this isn't where the joint would break, and its own atoms may also gain by staying on the other face."]}}, "structure": {"about": "The lowest form at the interface, relaxed in r²SCAN, in Å, from the guest outwards. The interface is normal to z.", "cell": [[-4.056, 7.026, 0.0], [-6.76, -7.026, 0.0], [-0.544, -0.341, 24.447]], "atoms": "W 0.00 0.00 0.00; Ru 1.33 -0.73 2.15; Ru 0.02 1.55 -2.14; Ru -1.34 -0.80 -2.14; Ru -1.32 -0.87 2.14; Ru 1.37 -0.79 -2.14; Ru 0.06 1.64 2.12; Ru -1.35 2.34 -0.03; Ru -2.70 -0.02 -0.02; Ru 1.33 -2.35 -0.03; Ru 1.41 2.32 -0.05; Ru 2.73 -0.01 -0.03; Ru -1.35 -2.38 -0.04; Ru -2.55 1.47 2.13; Ru -2.68 1.54 -2.14; Ru 2.72 1.54 -2.15; Ru 0.01 -3.14 -2.14; Ru -0.03 -3.19 2.11; Ru 2.84 1.48 2.13; Ru 0.01 -0.02 -4.27; Ta -0.31 0.51 4.40; Ru 1.32 3.84 2.10; Ru -2.77 -3.07 2.09; Ru 1.36 3.88 -2.15; Ru -4.04 -0.79 -2.14; Ru -1.35 3.89 -2.15; Ru 0.00 4.66 -0.04; Ru -2.70 -3.14 -2.15; Ru -4.09 -0.74 2.13; Ru 4.07 -0.80 -2.14; Ru 4.10 -0.86 2.11; Ru -1.41 3.97 2.10; Ru 0.05 -4.71 -0.05; Ta 0.31 -2.22 4.42; Ru -1.34 2.32 -4.30; Ru -2.70 -0.01 -4.29; Ru 1.37 2.32 -4.30; Ru 2.72 -0.01 -4.29; Ru -1.34 -2.36 -4.30; Ru 1.36 -2.36 -4.30; Ta 2.71 -0.83 4.40; Ta -2.71 -0.83 4.40; Ta 2.06 2.01 4.42; Ru 2.69 4.69 -0.04; Ru -5.40 0.00 -0.03; Ru -2.69 -4.69 -0.04; Ta -0.76 3.32 4.42; Ta -3.35 2.02 4.42; Ru -1.29 -5.41 2.10; Ru -1.34 -5.48 -2.14; Ta -2.11 -3.70 4.41; Ru 0.01 4.67 -4.29; Ru 4.07 2.32 -4.29; Ru 0.01 -4.70 -4.29; Ru 0.02 1.54 -6.43; Ru -1.35 -0.79 -6.43; Ru 1.36 -0.80 -6.43; Ta 1.66 4.81 4.41; Ta 1.22 -0.14 6.77; Ru 2.71 4.67 -4.29; Ru 5.42 -0.02 -4.28; Ta -1.23 -1.52 6.77; Ta -1.78 1.28 6.78; Ru -2.70 1.54 -6.43; Ru 2.71 1.54 -6.43; Ru 0.01 -3.14 -6.43; Ta 0.66 2.68 6.77; Ta 1.77 -2.95 6.78; Ru -1.33 3.88 -6.43; Ru 1.37 3.89 -6.43; Ru -2.69 -3.15 -6.43; Ru -4.05 -0.80 -6.44; Ru 4.06 -0.79 -6.43; Ta 3.63 1.28 6.78; Ta -4.19 -0.14 6.77; Ta -1.66 -6.50 4.40; Ta -0.69 -4.34 6.77; Ta -3.64 -2.95 6.78; Ru -0.01 -0.03 -8.54; Ru -1.34 -5.49 -6.44; Ta 0.13 5.50 6.77; Ru -1.34 2.30 -8.53; Ru 1.39 -2.37 -8.52; Ru -1.34 -2.35 -8.53; Ru 2.69 -0.01 -8.54; Ru 1.36 2.34 -8.54; Ru -2.72 -0.01 -8.54; Ta -0.28 0.58 9.11; Ta 0.27 -2.23 9.11; Ta -2.69 -0.84 9.09; Ta 2.72 -0.84 9.09; Ta 2.16 1.96 9.11; Ru 0.02 4.68 -8.54; Ru 4.07 2.31 -8.54; Ru 0.00 -4.69 -8.54; Ta -0.83 3.39 9.11; Ta -3.24 1.96 9.11; Ta -2.18 -3.63 9.11; Ru 2.74 4.66 -8.52; Ru 5.40 -0.03 -8.55; Ta 1.62 4.79 9.11; Ru 1.31 -0.85 -10.67; Ru 0.05 1.48 -10.70; Ru -1.45 -0.75 -10.71; Ru 0.05 -3.06 -10.67; Ru 2.68 1.59 -10.68; Ru -2.73 1.59 -10.68; Ta -1.64 -6.44 9.11; Ru -1.24 3.81 -10.65; Ru -2.60 -3.21 -10.65; Ru 3.96 -0.75 -10.71; Ru -4.10 -0.85 -10.67; Ru 1.40 3.97 -10.67; Ta 1.27 -0.11 11.48; Ta -1.14 -1.57 11.44; Ta -1.78 1.30 11.49; Ta 0.64 2.63 11.47; Ta 1.68 -2.89 11.47; Ru -1.30 -5.54 -10.70; Ta 3.63 1.30 11.49; Ta -4.14 -0.11 11.48; Ta -0.71 -4.40 11.47; Ta -3.73 -2.89 11.47; Ta 0.22 5.46 11.44"}, "run_times": ["relaxations with the learned potential PET-MAD, which propose the guest's sites, 3 runs (96 to 124 atoms): 66 to 131 s each on 16 vCPUs (Intel Xeon).", "r²SCAN relaxation, 13 runs (96 to 124 atoms): 79 to 1,237 s each on 8 vCPUs (AMD EPYC, Intel Xeon).", "r²SCAN single point, with a search for lower electronic states, in the DFT code, 2 runs (96 atoms): 659 to 1,016 s each on 8 vCPUs (AMD EPYC).", "PBEsol stresses of the perfect crystal, for its lattice, in the DFT code (2 atoms): 13 s on 16 vCPUs (AMD EPYC).", "PBEsol single point, with a search for lower electronic states, in the DFT code, 2 runs (96 atoms): 295 to 507 s each on 8 vCPUs (AMD EPYC).", "RPBE stresses of the perfect crystal, for its lattice, in the DFT code (2 atoms): 13 s on 16 vCPUs (AMD EPYC).", "RPBE single point, with a search for lower electronic states, in the DFT code, 2 runs (96 atoms): 255 to 516 s each on 8 vCPUs (AMD EPYC).", "r²SCAN single point, with a search for lower electronic states, in the DFT code, 10 runs (124 to 125 atoms): 898 to 2,118 s each on 16 vCPUs (AMD EPYC, AMD EPYC 9755, Intel Xeon).", "PBEsol single point, with a search for lower electronic states, in the DFT code, 5 runs (124 to 125 atoms): 380 to 2,506 s each on 16 vCPUs (AMD EPYC, Intel Xeon).", "RPBE single point, with a search for lower electronic states, in the DFT code, 5 runs (124 to 125 atoms): 409 to 2,270 s each on 16 vCPUs (AMD EPYC, Intel Xeon).", "r²SCAN relaxation, in which at least one calculation stopped for want of memory, 5 runs: 694 to 1,540 s each on 8 vCPUs (Intel Xeon).", "r²SCAN relaxation (124 atoms): 16 s on one H200.", "r²SCAN relaxation, 4 runs (124 to 125 atoms): 387 to 1,420 s each on 16 vCPUs (AMD EPYC, Intel Xeon).", "r²SCAN single point, with a search for lower electronic states, in the DFT code (124 atoms): 65 s on one H200."]}